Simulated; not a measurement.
{"title": "First ligand exchange, on hydroxylated monoclinic HfO₂(-111), with 2.3 terminal OH, 2.3 bridging OH and 2.3 H₂O per nm²: GaMe₃ binds at O–H and loses Me as CH₄", "sort": "first ligand exchange", "process": "Steps of this sort occur in a precursor's half-cycle of atomic layer deposition. These molecules and this surface are one of many combinations that were calculated for comparison, and need not be a working process.", "equation": "O–H* + GaMe₃ → O–GaMe₂* + CH₄", "notation": "A star marks what is bound to the surface. Me is methyl.", "surface": "hydroxylated monoclinic HfO₂(-111), with 2.3 terminal OH, 2.3 bridging OH and 2.3 H₂O per nm²", "molecules": ["GaMe₃, trimethylgallium (TMGa)", "CH₄, methane"], "series": [{"series": "on several surfaces: GaMe₃ binds at X–H and loses Me as CH₄", "what_changes": "the surface", "here": "hydroxylated monoclinic HfO₂(-111), with 2.3 terminal OH, 2.3 bridging OH and 2.3 H₂O per nm²"}, {"series": "on hydroxylated monoclinic HfO₂(-111), with 2.3 terminal OH, 2.3 bridging OH and 2.3 H₂O per nm²: MMe₃ binds at O–H and loses Me as CH₄", "what_changes": "the central atom M", "here": "Ga"}], "method": {"slab": "The slab was cut from the bulk crystal, with 3 trilayers, of which the lowest is held. Water was partly split on it, at places that were sought with the learned potential PET-MAD and ranked in r²SCAN+rVV10. Its back has the same ending, which is held too. The cell has r²SCAN+rVV10's own lattice constants. For this record DFT relaxed all but the 54 held atoms of the slab's 144 (Hf₃₆H₂₄O₈₄), in a periodic cell of 11.87 by 12.09 Å at 114° (1.31 nm²) that is 27.5 Å high.", "dft": "Plane-wave PAW DFT in our DFT code, with a cutoff of 540 eV (around which the plane waves fade out), the Γ point alone, Gaussian smearing of 0.01 eV and a dipole correction. Each gas is one molecule in a box, at the same cutoff. Structures were converged on r²SCAN+rVV10's own forces, to 0.03 eV/Å unless a doubt says otherwise, by our optimiser, in which a learned potential only chooses the next point. Each energy is then a single point with a search for lower electronic states, magnetic ones included. The values in HSE06-D3(BJ), rev-vdW-DF2, RPBE and ωB97M-V are such single points on r²SCAN+rVV10's structures, and not those methods' own minima or saddles. RPBE has no dispersion term, so can put a state that dispersion binds, as it does a large adsorbed molecule, far too high.", "search": "Paths were searched with the potential PET-MAD (PET-MAD-S 1.6, learned from r²SCAN without spin), with D3(BJ) added. From 30 choices of reacting atoms it relaxed 224 poses with the bonds half made, tried to climb from 32 of them to saddles, and drove the bonds from 20 other starts, and found 52 paths, repeats included. The choices were of these sorts: at an OH₂ bonded to one Hf, with that group's own hydrogen; at an OH bonded to one Hf, with that group's own hydrogen; at an OH bonded to two Hf, with that group's own hydrogen; at an OH₂ bonded to one Hf, with the proton of a neighbour, an OH bonded to one Hf; at an OH bonded to two Hf, with the proton of a neighbour, an OH bonded to one Hf; at an OH₂ bonded to one Hf, with the proton of a neighbour, an OH bonded to two Hf; at an OH bonded to one Hf, with the proton of a neighbour, an OH₂ bonded to one Hf; at an OH bonded to one Hf, with the proton of a neighbour, an OH bonded to two Hf; and 5 more. A second learned potential made 192 further searches for saddles and relaxed 200 poses of the adsorbed gas. 8 of the lowest paths were then tried in DFT. The record gives one that runs downhill from the gas if there is one, and otherwise the lowest, preferring those without side reactions. Each saddle has a negative curvature in DFT, and was followed down on both sides. A lower path, or another reaction altogether, may exist. Any barrier between the gas and the path's start wasn't searched for in DFT.", "zero_point_terms": "They are harmonic, from the vibrations of 17 atoms at and around the reacting bonds, with all the others held. Each is for r²SCAN+rVV10's own states, and needn't suit a method whose value is between others. ", "warnings": "The optimiser's points go through the program's interface for dynamics, which can warn of a trajectory's energy whenever the search jumps to an unrelated structure. A real change of electronic state at a given structure shows against its single point, and is then listed as a doubt."}, "known_errors": ["This sort of step missed our check against measurements. Against 4 measured apparent activation energies, of silanes with silica's OH and of water with Al–CH₃, with zero-point terms added, r²SCAN+rVV10 was off by 0.27 eV on average (31% of their mean size), and too low in 2. On the same structures the error was 0.26 eV (30%) in HSE06-D3(BJ), 0.28 eV (33%) in rev-vdW-DF2, 0.48 eV (56%) in RPBE. Of 5 differences over 0.3 eV between those cases, r²SCAN+rVV10 had the right sign in 3, and was off by 0.45 eV (55%) on average. One reference was measured in supercritical CO₂, and one is our slope through two measured rates. No barrier of a metal precursor, or on a nitride, was checked. As a rough test of energies, one molecule's ligand exchanges in r²SCAN+rVV10 released this share of a whole cycle's measured heat, which includes the film's condensation: 72% for Al₂O₃.", "In 97 random steps of this kind, searched with one potential, a second search with twice the tries found a path more than 0.1 eV lower, or one with no barrier, in 16, where barriers averaged 0.9 eV. Three slower ones hadn't ended, and neither search can find a mechanism that wasn't among its routes.", "On our structures, mostly of non-metals, VASP's single points repeated 133 of r²SCAN+rVV10's barriers to 0.008 eV on average (1% of their mean size), and 159 reaction energies to 0.012 eV (1%). A finer k-mesh moved such values by under 0.01 eV on average (under 1%), and by 0.17 eV at most.", "Energies are electronic ones, extrapolated to no smearing, with no zero-point, thermal or entropy terms and no spin–orbit coupling. They hold for this slab and coverage, and the slab's size wasn't varied for this case."], "reacting_bonds": {"site_and_mechanism": "at an OH₂ bonded to one Hf, with that group's own hydrogen", "bonds_to_form": ["H139–C146", "Ga145–O133"], "bonds_to_break": ["O133–H139", "Ga145–C146"]}, "outcome": "One saddle was found on the path.", "values": [{"quantity": "barrier", "definition": "The energy of the saddle less that of the adsorbed complex. The path itself starts 0.21 eV above the latter, and no barrier between those two was calculated.", "eV": {"r²SCAN+rVV10": 0.72, "HSE06-D3(BJ)": 0.73, "rev-vdW-DF2": 0.62, "RPBE": 0.45, "ωB97M-V": 0.85}, "agreement": "The slab's 4 methods with dispersion span 0.23 eV, or 32% of r²SCAN+rVV10's value.", "zero_point_term_to_add_eV": {"r²SCAN+rVV10": -0.13}}, {"quantity": "saddle's energy from the gas", "definition": "The energy of the saddle less that of the reactants apart. It's negative where the saddle lies below the gas's level.", "eV": {"r²SCAN+rVV10": -0.38, "HSE06-D3(BJ)": -0.38, "rev-vdW-DF2": -0.16, "RPBE": 0.76, "ωB97M-V": -0.22}, "agreement": "The slab's 4 methods with dispersion agree on the sign, and span 0.22 eV, or 58% of r²SCAN+rVV10's value. RPBE, without dispersion, has the opposite sign to r²SCAN+rVV10.", "zero_point_term_to_add_eV": {"r²SCAN+rVV10": -0.07}}, {"quantity": "reverse barrier", "definition": "The energy of the saddle less that of the path's end.", "eV": {"r²SCAN+rVV10": 1.97, "HSE06-D3(BJ)": 2.01, "rev-vdW-DF2": 1.89, "RPBE": 1.92, "ωB97M-V": 2.14}, "agreement": "The slab's 4 methods with dispersion span 0.25 eV, or 13% of r²SCAN+rVV10's value.", "zero_point_term_to_add_eV": {"r²SCAN+rVV10": -0.11}}, {"quantity": "largest rise", "definition": "Each method's own largest rise from one state to a later one, between the reactants and the products, among the states that it calculated. In r²SCAN+rVV10 it's from the adsorbed complex to the saddle.", "eV": {"r²SCAN+rVV10": 0.72, "HSE06-D3(BJ)": 0.73, "rev-vdW-DF2": 0.62, "RPBE": 0.76, "ωB97M-V": 0.85}, "agreement": "The slab's 4 methods with dispersion span 0.23 eV, or 32% of r²SCAN+rVV10's value.", "zero_point_term_to_add_eV": {"r²SCAN+rVV10": -0.13}}, {"quantity": "adsorption energy", "definition": "The energy of the adsorbed complex less that of the reactants apart. It's negative where the gas binds. The value includes a change of the surface's own, in which O133–H136 parted. Only places near the reacting sites were searched.", "eV": {"r²SCAN+rVV10": -1.1, "HSE06-D3(BJ)": -1.11, "rev-vdW-DF2": -0.78, "RPBE": 0.31, "ωB97M-V": -1.07}, "agreement": "The slab's 4 methods with dispersion agree on the sign, and span 0.33 eV, or 30% of r²SCAN+rVV10's value. RPBE, without dispersion, has the opposite sign to r²SCAN+rVV10.", "zero_point_term_to_add_eV": {"r²SCAN+rVV10": 0.05}}, {"quantity": "reaction energy", "definition": "The energy of the products apart less that of the reactants apart. It's negative where the step releases energy. The surface after was relaxed from this path's end, and may not be in its lowest form.", "eV": {"r²SCAN+rVV10": -2.06, "HSE06-D3(BJ)": -2.09, "rev-vdW-DF2": -1.82, "RPBE": -1.32, "ωB97M-V": -2.06}, "agreement": "The slab's 4 methods with dispersion agree on the sign, and span 0.27 eV, or 13% of r²SCAN+rVV10's value. RPBE, without dispersion, has the same sign as r²SCAN+rVV10.", "zero_point_term_to_add_eV": {"r²SCAN+rVV10": -0.01}}, {"quantity": "reaction energy to the lowest product found", "definition": "The same equation's energy, to the lowest product of a separate search over sites and conformers, which a learned potential proposed and DFT relaxed. No path to that product was calculated. This case's series take this value. Its route or site, before it relaxed: at an OH bonded to one Hf, with the proton of a neighbour, an OH₂ bonded to one Hf. In it O130 is bonded to H142, Ga145 and Hf103; O134 is bonded to H138, Ga145 and Hf112; Ga145 is bonded to O134, C154, C150 and O130.", "eV": {"r²SCAN+rVV10": -2.24, "HSE06-D3(BJ)": -2.22, "rev-vdW-DF2": -1.95, "RPBE": -1.37, "ωB97M-V": -2.23}, "agreement": "The slab's 4 methods with dispersion agree on the sign, and span 0.29 eV, or 13% of r²SCAN+rVV10's value. RPBE, without dispersion, has the same sign as r²SCAN+rVV10."}, {"quantity": "reaction energy before anything leaves", "definition": "The energy of the path's end less that of the reactants apart.", "eV": {"r²SCAN+rVV10": -2.35, "HSE06-D3(BJ)": -2.39, "rev-vdW-DF2": -2.05, "RPBE": -1.16, "ωB97M-V": -2.36}, "agreement": "The slab's 4 methods with dispersion agree on the sign, and span 0.34 eV, or 14% of r²SCAN+rVV10's value. RPBE, without dispersion, has the same sign as r²SCAN+rVV10.", "zero_point_term_to_add_eV": {"r²SCAN+rVV10": 0.04}}, {"quantity": "desorption energy of what leaves", "definition": "The energy of the products apart less that of the path's end. It includes the surface's relaxation afterwards, and no barrier to it was searched for.", "eV": {"r²SCAN+rVV10": 0.29, "HSE06-D3(BJ)": 0.3, "rev-vdW-DF2": 0.23, "RPBE": -0.16, "ωB97M-V": 0.3}, "agreement": "The slab's 4 methods with dispersion agree on the sign, and span 0.07 eV, or 24% of r²SCAN+rVV10's value. RPBE, without dispersion, has the opposite sign to r²SCAN+rVV10.", "zero_point_term_to_add_eV": {"r²SCAN+rVV10": -0.05}}], "rate_constants": {"about": "log₁₀ of rates in s⁻¹ over one saddle at one site, by harmonic transition-state theory. Each takes its method's energies, and r²SCAN+rVV10's quantum vibrations of the atoms that the zero-point terms cover, with those under 50 cm⁻¹ raised to that. The spread is that of the methods with dispersion. It isn't the whole error, since tunnelling, other paths, anharmonic motion and the other atoms' entropy are left out. None is given where a barrier is too low for the theory, or from a molecule that the method binds by under 3kT. They haven't been checked against measurements, and aren't rates of growth or etching.", "tables": [{"of": "From the gas over the saddle. It's for a free site and an ideal gas at 1 Torr, and holds while adsorbed molecules mostly desorb again. None is given where they would mostly fill the site.", "rates": [{"celsius": 100, "log10_per_second": {"r²SCAN+rVV10": null, "HSE06-D3(BJ)": null, "rev-vdW-DF2": 2.4, "RPBE": -9.9, "ωB97M-V": null}}, {"celsius": 200, "log10_per_second": {"r²SCAN+rVV10": 4.3, "HSE06-D3(BJ)": 4.3, "rev-vdW-DF2": 1.9, "RPBE": -7.9, "ωB97M-V": 2.5}, "spread_in_decades": 2.4}, {"celsius": 300, "log10_per_second": {"r²SCAN+rVV10": 3.5, "HSE06-D3(BJ)": 3.5, "rev-vdW-DF2": 1.5, "RPBE": -6.5, "ωB97M-V": 2.1}, "spread_in_decades": 2.0}, {"celsius": 400, "log10_per_second": {"r²SCAN+rVV10": 3.0, "HSE06-D3(BJ)": 3.0, "rev-vdW-DF2": 1.3, "RPBE": -5.5, "ωB97M-V": 1.8}, "spread_in_decades": 1.7}]}, {"of": "From the adsorbed complex over the saddle. The molecule can desorb instead, so this doesn't rank gases by how readily they react. ", "rates": [{"celsius": 100, "log10_per_second": {"r²SCAN+rVV10": 4.8, "HSE06-D3(BJ)": 4.7, "rev-vdW-DF2": 6.2, "RPBE": null, "ωB97M-V": 3.1}, "spread_in_decades": 3.1}, {"celsius": 200, "log10_per_second": {"r²SCAN+rVV10": 6.6, "HSE06-D3(BJ)": 6.6, "rev-vdW-DF2": 7.7, "RPBE": null, "ωB97M-V": 5.3}, "spread_in_decades": 2.4}, {"celsius": 300, "log10_per_second": {"r²SCAN+rVV10": 7.8, "HSE06-D3(BJ)": 7.8, "rev-vdW-DF2": 8.7, "RPBE": null, "ωB97M-V": 6.7}, "spread_in_decades": 2.0}, {"celsius": 400, "log10_per_second": {"r²SCAN+rVV10": 8.7, "HSE06-D3(BJ)": 8.6, "rev-vdW-DF2": 9.4, "RPBE": null, "ωB97M-V": 7.7}, "spread_in_decades": 1.7}]}, {"of": "Backwards from the path's end over the saddle. The molecule can desorb instead, so this doesn't rank gases by how readily they react.", "rates": [{"celsius": 100, "log10_per_second": {"r²SCAN+rVV10": -13.8, "HSE06-D3(BJ)": -14.3, "rev-vdW-DF2": -12.7, "RPBE": null, "ωB97M-V": -16.1}, "spread_in_decades": 3.4}, {"celsius": 200, "log10_per_second": {"r²SCAN+rVV10": -8.5, "HSE06-D3(BJ)": -9.0, "rev-vdW-DF2": -7.7, "RPBE": null, "ωB97M-V": -10.4}, "spread_in_decades": 2.7}, {"celsius": 300, "log10_per_second": {"r²SCAN+rVV10": -5.1, "HSE06-D3(BJ)": -5.5, "rev-vdW-DF2": -4.4, "RPBE": null, "ωB97M-V": -6.6}, "spread_in_decades": 2.2}, {"celsius": 400, "log10_per_second": {"r²SCAN+rVV10": -2.7, "HSE06-D3(BJ)": -3.0, "rev-vdW-DF2": -2.1, "RPBE": null, "ωB97M-V": -4.0}, "spread_in_decades": 1.9}]}]}, "notes": ["Where two minima follow each other on the path, the saddle between them wasn't located. They can differ in conformation or in bonding."], "states": {"about": "All of these are r²SCAN+rVV10's, unless a key names another method. An atom's number is its place in the cell, and a bonded neighbour is any atom within about 1.3 times the sum of the covalent radii, which at a saddle can be a mere contact. Energies count from the surface before the step, with any arriving gas far away. An imaginary wavenumber is from DFT's curvature along a direction that the optimiser's model gave, so its size is a lower limit. Stiff vibrations are the harmonic ones above 1300 cm⁻¹, of the atoms around the reacting bonds alone. A slab's gap and edges are those of the whole thin slab at its k-points, surface states and underside included, so they aren't the material's own. Where a molecule has no bound empty level, its LUMO is a state of its box. The dipole is the whole cell's, and is positive where its positive end is on top.", "in_order": [{"state": "the surface before the step", "is": "a minimum", "lengths_Å": {"O133–H139": 0.97}, "stiff_vibrations_per_cm": [1666, 2904, 3740], "bonded_neighbours_Å": {"O133": "H139 0.97, H136 1.01, Hf114 2.29", "H139": "O133 0.97"}, "bader_charges_e": {"O133": -1.24, "H139": 0.6}, "gap_eV": {"r²SCAN+rVV10": 4.85, "HSE06-D3(BJ)": 5.89}, "band_edges_from_the_vacuum_eV": {"r²SCAN+rVV10": {"highest_filled": -6.57, "lowest_empty": -1.72}, "HSE06-D3(BJ)": {"highest_filled": -7.28, "lowest_empty": -1.39}}, "dipole_e_Å": 0.0}, {"state": "the arriving gas", "is": "a molecule of GaC₃H₉", "lengths_Å": {"Ga145–C146": 1.96}, "bonded_neighbours_Å": {"Ga145": "C146 1.96, C154 1.96, C150 1.96", "C146": "H149 1.09, H148 1.09, H147 1.09, Ga145 1.96"}, "bader_charges_e": {"Ga145": 1.31, "C146": -0.41}, "homo_lumo_gap_eV": {"r²SCAN+rVV10": 5.44, "HSE06-D3(BJ)": 6.18}}, {"state": "the adsorbed complex", "is": "a minimum off the path, the lowest that was found with the gas whole, which may lie at another site", "energy_eV": -1.1, "lengths_Å": {"Ga145–C146": 1.98, "Ga145–O133": 2.06, "H155–Hf117": 2.48}, "bonded_neighbours_Å": {"Hf117": "O93 2.00, O111 2.06, O96 2.13, O120 2.14, O123 2.18, O126 2.20", "O133": "H139 0.97, Ga145 2.06, Hf114 2.23", "Ga145": "C146 1.98, C150 1.99, C154 2.00, O133 2.06", "C146": "H147 1.09, H148 1.09, H149 1.09, Ga145 1.98", "H155": "C154 1.10"}, "bader_charges_e": {"Hf117": 2.72, "O133": -1.27, "Ga145": 1.43, "C146": -0.4, "H155": -0.07, "sum over the atoms from the gas": -0.05}, "gap_eV": {"r²SCAN+rVV10": 4.22, "HSE06-D3(BJ)": 5.1}, "dipole_e_Å": -0.15, "other_bonds_since_the_reactants": "O132–H136 formed, and O133–H136 parted"}, {"state": "the path's start", "is": "a minimum", "energy_eV": -0.9, "lengths_Å": {"H139–C146": 2.48, "Ga145–O133": 3.28, "O133–H139": 0.97, "Ga145–C146": 1.99}, "other_bonds_since_the_reactants": "O132–Ga145 formed"}, {"state": "the saddle", "is": "a saddle", "energy_eV": -0.38, "lengths_Å": {"H139–C146": 1.36, "Ga145–O133": 3.03, "O133–H139": 1.29, "Ga145–C146": 2.17}, "angles_deg": {"O133–H139–C146": 165, "Ga145–C146–H139": 70, "H139–O133–Ga145": 37, "C146–Ga145–O133": 58}, "imaginary_wavenumber_per_cm": 1014, "bonded_neighbours_Å": {"O133": "H136 0.96, Hf114 2.13", "H139": "C146 1.36", "Ga145": "O132 1.96, C154 1.96, C150 1.97, C146 2.17", "C146": "H148 1.09, H147 1.09, H149 1.10, H139 1.36, Ga145 2.17"}, "bader_charges_e": {"O133": -1.24, "H139": 0.45, "Ga145": 1.48, "C146": -0.49}, "gap_eV": {"r²SCAN+rVV10": 4.72, "HSE06-D3(BJ)": 5.68}, "dipole_e_Å": -0.01, "other_bonds_since_the_reactants": "O132–Ga145 formed"}, {"state": "intermediate 1", "is": "a minimum", "energy_eV": -0.85, "lengths_Å": {"H139–C146": 1.1, "Ga145–O133": 3.53, "O133–H139": 2.22, "Ga145–C146": 2.83}, "other_bonds_since_the_reactants": "O132–Ga145 formed"}, {"state": "the path's end", "is": "a minimum", "energy_eV": -2.35, "lengths_Å": {"H139–C146": 1.09, "Ga145–O133": 1.93, "O133–H139": 3.04, "Ga145–C146": 4.8}, "bonded_neighbours_Å": {"O133": "H136 0.97, Ga145 1.93, Hf114 2.18", "H139": "C146 1.09", "Ga145": "O133 1.93, O132 1.99, C154 1.95, C150 1.96", "C146": "H147 1.09, H148 1.09, H139 1.09, H149 1.09"}, "bader_charges_e": {"O133": -1.27, "H139": 0.03, "Ga145": 1.55, "C146": -0.04}, "gap_eV": {"r²SCAN+rVV10": 4.58, "HSE06-D3(BJ)": 5.5}, "dipole_e_Å": -0.04, "other_bonds_since_the_reactants": "O132–Ga145 formed"}, {"state": "the surface after the step", "is": "a minimum", "lengths_Å": {"Ga145–O133": 1.93}, "bonded_neighbours_Å": {"O133": "H136 0.97, Ga145 1.93, Hf114 2.18", "Ga145": "O133 1.93, O132 1.99, C154 1.95, C150 1.96"}, "bader_charges_e": {"O133": -1.27, "Ga145": 1.55}, "gap_eV": {"r²SCAN+rVV10": 4.53, "HSE06-D3(BJ)": 5.45}, "band_edges_from_the_vacuum_eV": {"r²SCAN+rVV10": {"highest_filled": -6.39, "lowest_empty": -1.86}, "HSE06-D3(BJ)": {"highest_filled": -6.98, "lowest_empty": -1.52}}, "dipole_e_Å": -0.1, "other_bonds_since_the_reactants": "O132–Ga145 formed"}, {"state": "the leaving gas", "is": "a molecule of CH₄", "lengths_Å": {"H139–C146": 1.09}, "bonded_neighbours_Å": {"H139": "C146 1.09", "C146": "H147 1.09, H149 1.09, H148 1.09, H139 1.09"}, "bader_charges_e": {"H139": 0.0, "C146": 0.02}, "homo_lumo_gap_eV": {"r²SCAN+rVV10": 9.74, "HSE06-D3(BJ)": 10.18}}]}, "structures": {"about": "Positions in Å of the reacting groups and the atoms that hold them, with the vacuum along +z. The slab is periodic in its plane, so two bonded atoms may be printed a cell apart. The minima and saddles are r²SCAN+rVV10's.", "the path's start": "Hf114 4.46 3.24 14.98; O132 7.51 1.38 16.88; O133 4.64 3.43 17.24; H136 4.83 2.62 17.75; H139 5.32 4.07 17.48; Ga145 6.74 1.44 18.78; C146 6.95 3.37 19.23; H147 7.76 3.50 19.95; H148 6.05 3.82 19.67; H149 7.23 3.96 18.34; C150 4.88 0.67 18.59; H151 4.28 0.93 19.47; H152 5.00 -0.41 18.60; H153 4.24 0.91 17.72; C154 7.97 0.15 19.62; H155 7.98 -0.80 19.08; H156 9.00 0.52 19.65; H157 7.68 -0.06 20.65", "the saddle": "Hf114 4.46 3.25 15.08; O132 7.52 1.44 16.91; O133 4.58 3.26 17.20; H136 4.12 2.51 17.57; H139 5.66 3.48 17.89; Ga145 6.84 1.89 18.68; C146 6.69 4.05 18.56; H147 7.74 4.08 18.28; H148 6.59 4.23 19.64; H149 6.27 4.93 18.06; C150 5.19 0.87 19.00; H151 4.48 1.43 19.62; H152 5.42 -0.06 19.53; H153 4.67 0.59 18.07; C154 8.46 1.69 19.78; H155 8.81 0.65 19.76; H156 9.27 2.33 19.40; H157 8.28 1.96 20.82", "the path's end": "Hf114 4.48 3.25 15.04; O132 7.39 1.61 16.89; O133 4.77 3.09 17.20; H136 4.05 2.49 17.43; H139 4.68 6.05 17.88; Ga145 6.27 2.51 18.27; C146 4.51 6.98 18.42; H147 5.42 7.24 18.96; H148 3.68 6.86 19.12; H149 4.26 7.80 17.75; C150 5.53 1.03 19.31; H151 4.84 1.38 20.08; H152 6.31 0.45 19.81; H153 4.98 0.33 18.66; C154 7.33 4.07 18.79; H155 8.33 3.78 19.12; H156 7.42 4.75 17.95; H157 6.85 4.61 19.61"}, "notes_on_the_results": {"doubts": ["By the adsorbed complex, O133–H136 parted too. The equation doesn't show that, and the energies include it."]}, "run_times": ["search for the step's paths with the learned potential PET-MAD and D3(BJ) (157 atoms): 6,532 s on 16 vCPUs (AMD EPYC).", "first guesses at the step's saddles with the learned potential PET-MAD and D3(BJ) (157 atoms): 723 s on 16 vCPUs (AMD EPYC).", "searches for saddles and their ends with a learned potential, and not DFT, 3 runs (157 atoms): 26 to 289 s each on one shared H100.", "turning groups about their bonds, with no energies: 3 s on 4 vCPUs (Intel Xeon).", "relaxations with a learned potential, and not DFT, 2 runs (152 to 157 atoms): 48 to 64 s each on one shared H100.", "checks of the proposed structures with the learned potential PET-MAD and D3(BJ), 2 runs (157 atoms): 57 to 347 s each on 8 vCPUs (AMD EPYC, Intel Xeon).", "r²SCAN+rVV10 relaxation in our DFT code, with the learned potential PET-MAD choosing the steps, 10 runs (144 to 157 atoms): 61 to 225 s each on 16 vCPUs (AMD EPYC, Intel Xeon).", "r²SCAN+rVV10 single point in our DFT code, with a search for lower electronic states, 14 runs (144 to 157 atoms): 124 to 499 s each on 16 vCPUs (AMD EPYC, Intel Xeon).", "r²SCAN+rVV10 relaxation of a molecule in our DFT code, with the learned potential PET-MAD choosing the steps, 3 runs (5 to 13 atoms): 13 to 47 s each on 8 vCPUs (AMD EPYC, Intel Xeon).", "r²SCAN+rVV10 single point of a molecule in our DFT code, with a search for lower electronic states, 3 runs (5 to 13 atoms): 17 to 37 s each on 8 vCPUs (AMD EPYC, Intel Xeon).", "r²SCAN+rVV10 search for saddles and their ends in our DFT code, with the learned potential PET-MAD choosing the steps (157 atoms): 4,687 s on 16 vCPUs (Intel Xeon).", "search for the lowest product with the learned potential PET-MAD and D3(BJ) (157 atoms): 1,005 s on 16 vCPUs (AMD EPYC).", "rev-vdW-DF2 single point in our DFT code, with a search for lower electronic states, 2 runs (144 to 152 atoms): 67 to 73 s each on 16 vCPUs (AMD EPYC).", "RPBE single point in our DFT code, with a search for lower electronic states, 2 runs (144 to 152 atoms): 60 to 99 s each on 16 vCPUs (AMD EPYC, Intel Xeon).", "HSE06-D3(BJ) single point in our DFT code, with a search for lower electronic states, 2 runs (144 to 152 atoms): 28 to 32 s each on one H100.", "ωB97M-V single point in our DFT code, with a search for lower electronic states, 2 runs (144 to 152 atoms): 67 to 68 s each on one H100.", "rev-vdW-DF2 single point of a molecule in our DFT code, with a search for lower electronic states, 2 runs (5 to 13 atoms): 20 s each on 8 vCPUs (AMD EPYC).", "RPBE single point of a molecule in our DFT code, with a search for lower electronic states, 2 runs (5 to 13 atoms): 10 to 11 s each on 8 vCPUs (AMD EPYC).", "HSE06-D3(BJ) single point of a molecule in our DFT code, with a search for lower electronic states, 2 runs (5 to 13 atoms): 23 to 38 s each on 8 vCPUs (AMD EPYC).", "ωB97M-V single point of a molecule in our DFT code, with a search for lower electronic states, 2 runs (5 to 13 atoms): 46 to 98 s each on 8 vCPUs (AMD EPYC).", "rev-vdW-DF2 single points on 4 structures in our DFT code, with a search for lower electronic states (157 atoms): 557 s on 16 vCPUs (AMD EPYC 9755).", "RPBE single points on 4 structures in our DFT code, with a search for lower electronic states (157 atoms): 326 s on 16 vCPUs (AMD EPYC).", "HSE06-D3(BJ) single points on 4 structures in our DFT code, with a search for lower electronic states (157 atoms): 88 s on one H100.", "ωB97M-V single points on 4 structures in our DFT code, with a search for lower electronic states (157 atoms): 232 s on one H100.", "r²SCAN+rVV10 force constants by finite differences in our DFT code, 5 runs (144 to 157 atoms): 241 to 1,653 s each on 16 vCPUs (AMD EPYC).", "r²SCAN+rVV10 force constants by finite differences in our DFT code, 2 runs (5 to 13 atoms): 89 to 386 s each on 8 vCPUs (AMD EPYC)."]}